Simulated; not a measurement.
{"formula": "RbBeInCl4", "space_group": "P2_1/m", "property": "refractive index and optical absorption", "method": {"name": "r²SCAN+rVV10 by independent particles, moved to HSE06's gap, without excitons, local fields, phonons or spin–orbit coupling", "program": "dft", "known_error": "In our tests on 54 crystals with direct gaps over 1.2 eV, it missed the refractive index measured below the gap by 3% on average, while Abbe numbers were about a quarter too high, and absorption near the edge was often only half the measured."}, "notes": ["The onsets rest on HSE06's gap, which is too narrow in such halides, and leave out excitons, which lower a real edge and so take back part of that error. In our tests on five, that gap lay from 1.5 eV under the measured edge of absorption to 0.3 above it.", "Coordinates of k are in the reciprocal axes of the conventional cell.", "The remaining notes are on the crystal's structure and ground state.", "The gap of a halide in r²SCAN+rVV10 is typically 25 to 35% too narrow, by our tests."], "caution": "Some of these results are doubtful; see the notes after them.", "values": {"refractive_index_at_long_wavelengths": 1.81, "electronic_permittivity": 3.29, "refractive_index_at_589_nm": 1.86, "refractive_index_at_589_nm_by_polarisation": {"nearly perpendicular to the bc plane": 1.84, "at 3° from c": 1.86, "along b": 1.87}, "birefringence_at_long_wavelengths": 0.019, "birefringence_at_589_nm": 0.024, "abbe_number": 25, "onset_of_direct_absorption_at_1_per_μm_eV": 4.9, "onset_above_band_gap_eV": 0.21, "onset_of_direct_absorption_at_10_per_μm_eV": 4.99, "direct_absorption_at_589_nm_per_μm": 0, "efficiency_of_an_ideal_solar_cell_0.5_μm_thick_by_direct_absorption_percent": 0.0}, "structure": {"cell": {"a": 6.557, "b": 6.725, "c": 8.986, "beta": 108.33}, "sites": [["Rb", "2e", 0.2124, 0.25, 0.0271], ["Be", "2e", 0.8295, 0.25, 0.2344], ["In", "2e", 0.3042, 0.25, 0.5766], ["Cl", "2e", 0.6076, 0.25, 0.3466], ["Cl", "2e", 0.6927, 0.25, -0.0033], ["Cl", "4f", -0.0256, 0.5091, 0.7027]], "relaxed_in": "r²SCAN+rVV10", "starting_structure": "a calculated one from the Alexandria database"}, "ground_state": {"method": "r²SCAN+rVV10", "program": "dft", "energy_above_hull_meV_per_atom": 8, "magnetic_order": "none"}, "notes_on_the_results": {"notes": ["Every transition is moved up by 0.56 eV, which makes the least direct gap 4.90 eV, as in HSE06. The band gap in HSE06 is 4.70 eV, and without phonons nothing is absorbed between the two.", "The transition across r²SCAN+rVV10's least direct gap, at a point near k = (0, 0.39, 0.5), is allowed: its Kane energy 2|p|²/m is 1.36 eV, as a mean over polarisations. Another strong transition lies only 0.05 eV higher, and isn't counted.", "The polarisations' onsets lie close together: their spread, from where one reaches 1 per μm to where all do, is 0.08 eV.", "Up to 12 eV, the mean ε₂, smoothed by 0.1 eV, has peaks of 4.3 at 5.5 eV, 2.9 at 6.4 eV and 3.8 at 10.3 eV."]}, "run_times": {"this_property": ["HSE06 single point with band energies (14 atoms, 18 k-points, bands at 9 k-points): 11 s on 16 vCPUs (AMD EPYC).", "r²SCAN+rVV10 single point with independent-particle optics (14 atoms, 54 k-points, 120 bands, k·p interpolation between the k-points): 59 s on 4 vCPUs (AMD EPYC).", "r²SCAN+rVV10 single point with independent-particle optics (14 atoms, 54 k-points, 1 k-point for the optics, 34 empty bands): 29 s on 4 vCPUs (AMD EPYC).", "Together these used 8.8 vCPU-minutes."]}}